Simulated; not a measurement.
{"formula": "Tm6Mn23", "space_group": "Fm-3m", "property": "electric field gradients and quadrupole couplings", "method": {"name": "r²SCAN", "program": "our DFT code", "known_error": "In our tests on 74 crystals, none a known magnet or with a U, 83 quadrupole couplings lay typically 10% from the measured ones, but small ones can be far off, and in four salts with nearly degenerate d orbitals Fe's Mössbauer splittings were mostly 1.6 to 3 times too large."}, "notes": ["The gradients are for atoms at rest. Vzz is the tensor's principal value of largest size. A coupling is the size of eQVzz/h, for the isotope's tabulated quadrupole moment Q (Stone, IAEA, INDC(NDS)-0833, 2021). A site's number counts its element's sites in the structure's order.", "The gradients are those of the magnetic state, whose order, uneven filling of the orbitals or slight distortion can give a site a gradient or an asymmetry that the structure's symmetry forbids. Where it makes a site's atoms differ, the largest is given. An NQR line leaves out the hyperfine field of that order, which would split it.", "In our tests on five metals of lanthanides with 4f in the core, each relaxed in both codes, our DFT code's and VASP's gradients at atoms other than the lanthanide and Pt differed by up to a quarter, and small ones and their asymmetries by more.", "Any hyperfine field from the 4f moments of Tm is left out.", "The remaining notes are on the crystal's structure and ground state.", "Tm is calculated as trivalent, with its 4f electrons held in the core, so their moment and levels are left out. Its PAW file is pslibrary's, regenerated with an added f projector that was set by agreement with VASP.", "r²SCAN can give a metal moments that are too large, or that the real one lacks, and can choose the wrong order.", "r²SCAN's large moments on Mn made several metals' volumes over 5% too large in our tests."], "structure": {"cell": {"a": 12.6}, "sites": [["Tm", "24e", 0.2964, 0, 0], ["Mn", "4a", 0, 0, 0], ["Mn", "24d", 0, 0.25, 0.25], ["Mn", "32f", 0.1194, 0.1194, 0.1194], ["Mn", "32f", 0.3229, 0.3229, 0.3229]], "relaxed_in": "r²SCAN", "starting_structure": "a calculated one from the Materials Project"}, "values": {"sites": {"Tm": {"Vzz_1e21_V_per_m2": null}, "Mn1": {"Vzz_1e21_V_per_m2": 0.0}, "Mn2": {"Vzz_1e21_V_per_m2": -4.44, "asymmetry": 0.63, "Vzz_axis": "along ⟨100⟩", "isotope": "55Mn", "quadrupole_coupling_size_MHz": 35.4, "highest_NQR_line_MHz": 9.97}, "Mn3": {"Vzz_1e21_V_per_m2": -4.13, "asymmetry": 0.0, "Vzz_axis": "along ⟨111⟩ (towards a neighbouring Mn)", "isotope": "55Mn", "quadrupole_coupling_size_MHz": 33.0, "highest_NQR_line_MHz": 9.9}, "Mn4": {"Vzz_1e21_V_per_m2": 0.49, "asymmetry": 0.0, "Vzz_axis": "along ⟨111⟩", "isotope": "55Mn", "quadrupole_coupling_size_MHz": 3.93, "highest_NQR_line_MHz": 1.18}}}, "ground_state": {"method": "r²SCAN", "program": "our DFT code", "energy_above_hull_meV_per_atom": 0, "magnetic_order_without_4f_moments": "ferrimagnetic"}, "notes_on_the_results": {"notes": ["In 10²¹ V/m², Vzz comes out as +11.2 (asymmetry 0.00) at Tm. That isn't given as a value, since the 4f electrons are frozen as a round shell, which leaves out their own gradient.", "By Löwdin's projections, Mn2's d orbitals hold 5.55 electrons, and dxy + dx²−y² − (dxz + dyz)/2 − dz² is −0.10, with z along the axis of Vzz; Mn3's d orbitals hold 5.55 electrons, and dxy + dx²−y² − (dxz + dyz)/2 − dz² is −0.12, with z along the axis of Vzz; Mn4's d orbitals hold 5.73 electrons, and dxy + dx²−y² − (dxz + dyz)/2 − dz² is −0.01, with z along the axis of Vzz. These counts move charge from anions to cations, so they compare only between sites with like neighbours, and to about 0.03 electron. A positive imbalance makes Vzz more positive, but uneven p orbitals, which aren't counted, often outweigh it."]}, "run_times": {"this_property": ["Our DFT code, r²SCAN single point with electric field gradients, 2 runs (29 atoms, spin-polarised): 34 s (5×5×5 k-mesh) and 47 s (6×6×6 k-mesh) on 16 vCPUs (AMD EPYC).", "Our DFT code, r²SCAN single point (29 atoms, 6×6×6 k-mesh, spin-polarised): 90 s on 16 vCPUs (Intel Xeon).", "Together these used 46 vCPU-minutes."]}}